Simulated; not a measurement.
{"formula": "GeO2", "space_group": "P4_2/mnm", "property": "phonon-limited carrier mobility", "of": {"carriers": "holes"}, "method": {"name": "Iterated Boltzmann equation with all phonons and electron–phonon matrix elements in PBEsol at the structure given, dipoles and quadrupoles included, on bands that our own script fitted to HSE06's, without spin–orbit coupling", "program": "ABINIT 10.8.3, and our DFT code for HSE06's bands", "known_error": "It leaves out defects, dopants, polarons and two-phonon scattering, and in our tests ten mobilities of crystals without oxygen came out 0.7 to 3.2 times those measured, and those of KTaO₃'s and anatase's electrons, which lie in bands of d states, five and eight times."}, "notes": ["The conductivity mass is the harmonic mean over three axes.", "Values without an axis are means over directions.", "The acoustic phonons' share is that of the resistivity's mean over directions, on the coarser mesh of wavevectors.", "The remaining notes are on the crystal's structure and ground state.", "The gap in r²SCAN is typically 20 to 30% too narrow, by our tests."], "values": {"drift_mobility_300K_cm2_per_V_s": 38, "drift_mobility_by_axis_300K_cm2_per_V_s": {"a": 39, "c": 35}, "weighted_mobility_300K_cm2_per_V_s": 58, "diffusion_coefficient_300K_cm2_per_s": 0.98, "momentum_relaxation_time_300K_fs": 29, "acoustic_branches_share_of_resistance_to_nearest_5_percent": 5, "conductivity_mass_300K_in_electron_masses": 1.4, "conductivity_mass_by_axis_300K_in_electron_masses": {"a": 1.2, "c": 1.8}, "density_of_states_mass_of_all_valleys_300K_in_electron_masses": 1.3, "effective_density_of_states_300K_1e19_per_cm3": 3.8, "modelled_seebeck_coefficient_at_1e18_per_cm3_300K_microvolt_per_K": 480, "modelled_highest_power_factor_300K_microwatt_per_cm_K2": 6.0, "electronic_permittivity": 3.9, "static_permittivity": 14.0, "highest_phonon_energy_meV": 102}, "structure": {"cell": {"a": 4.411, "c": 2.87}, "sites": [["Ge", "2a", 0, 0, 0], ["O", "4f", 0.306, 0.306, 0]], "relaxed_in": "r²SCAN", "starting_structure": "a calculated one from the Materials Project"}, "measured": ["The measured static permittivity is 14.5, in the basal plane (quoted by Bushick et al., arXiv:1911.09750, 2019).", "A static permittivity can change greatly with temperature where a phonon is soft."], "ground_state": {"method": "r²SCAN", "program": "our DFT code", "energy_above_hull_meV_per_atom": 0, "magnetic_order": "none"}, "notes_on_the_results": {"notes": ["The holes lie in one valley at Γ.", "The permittivities are PBEsol's, with its gap widened by 2.01 eV, as much as HSE06 widens it between PBEsol's edges. 1/ε∞ − 1/ε₀, together with the polar phonons' energy, sets how strongly those of long wavelength scatter. At shorter wavelengths the scattering keeps more of PBEsol's own screening.", "The Seebeck coefficient and the power factor are from a model with these carriers alone, in which the conductivity is a power of the energy, fitted to the Boltzmann equation's solution. The power factor is the highest within the doping that the model covers, at about 4 × 10¹⁹ per cm³. The model leaves out scattering by dopants, screening by their carriers, and phonon drag. In our tests on 19 samples of seven crystals, within the doping that it covers, it gave 0.3 to 1.4 times the measured Seebeck coefficients, and typically 0.8 times. It gave 1.2 to 6 times four measured power factors. Whether a crystal with so wide a gap can be doped that far isn't calculated.", "With PBEsol's own bands (conductivity mass 1.4 mₑ) and electronic permittivity (4.5), the mobility would be about the same. With a third as many wavevectors for the carriers, the mobility is 2% higher. That is for the mean. The coarser mesh gives 39 in the basal plane and 38 along c.", "The remaining notes are on the crystal's structure and ground state.", "The crystal's relaxation began in space group Pnnm with 6 atoms in the primitive cell, and ended within 0.03 Å of the higher symmetry of space group P4_2/mnm."]}, "run_times": {"this_property": ["ABINIT, PBEsol search for band valleys with its ground state (6 atoms): 2.0 min on 32 vCPUs (AMD EPYC).", "ABINIT, PBEsol DFPT electron–phonon coupling with its ground state and iterative Boltzmann mobilities (6 atoms, 96-point q-mesh, k-meshes up to 30×30×40 near the band edge): 38 min on 60 vCPUs (Intel Xeon)."]}}